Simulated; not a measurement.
{"formula": "CuInSiSe4", "space_group": "I-4", "property": "infrared spectrum", "method": {"name": "r²SCAN+rVV10, from the harmonic vibrations at Γ and the Born charges, with the response to a field in r²SCAN", "program": "dft", "known_error": "In our tests of r²SCAN on 200 measured infrared and Raman lines of 41 crystals, half of the frequencies were within 1.6% and nine in ten within 7%, soft ones worst, but no intensity was compared with a measurement."}, "notes": ["By symmetry, the optical modes are 3A, seen in Raman spectra alone; and 5B + 5E, seen in both Raman and infrared spectra.", "Only a few kinds of bond are examined in naming a mode's motion, so it may also stretch others.", "The lines are at their harmonic, transverse frequencies. Stability away from Γ wasn't calculated. Intensities are areas, averaged over directions and for a mole of the formula as it's written. A relative one has the largest as 100, and is null where symmetry forbids the line. Brackets give the direction of the field that is absorbed. Only the main shares of the kinetic energy are given.", "The remaining notes are on the crystal's structure and ground state.", "r²SCAN+rVV10 puts Cu's and Ag's filled d levels too high, so such a compound's gap is typically 0.6 to 1.1 eV too narrow, and can close."], "values": {"infrared_active_lines": 10, "strongest_line_cm-1": 418, "its_intensity_km_per_mol": 590, "total_intensity_km_per_mol": 1466, "highest_polar_longitudinal_frequency_cm-1": 432, "lines": [{"frequency_cm-1": 64, "symmetry": "E (⊥ c)", "relative_intensity": 3, "raman_active": true, "kinetic_energy": "Se 62%, Cu 23%"}, {"frequency_cm-1": 78, "symmetry": "B (∥ c)", "relative_intensity": 3, "raman_active": true, "kinetic_energy": "In 40%, Cu 32%, Se 28%"}, {"frequency_cm-1": 100, "symmetry": "E (⊥ c)", "relative_intensity": 4, "raman_active": true, "kinetic_energy": "Se 41%, In 26%, Cu 24%"}, {"frequency_cm-1": 137, "symmetry": "A", "relative_intensity": null, "raman_active": true, "kinetic_energy": "Se 100%"}, {"frequency_cm-1": 148, "symmetry": "B (∥ c)", "relative_intensity": 1, "raman_active": true, "kinetic_energy": "Se 87%"}, {"frequency_cm-1": 173, "symmetry": "B (∥ c)", "relative_intensity": 17, "raman_active": true, "kinetic_energy": "Cu 47%, Se 32%, In 18%", "motion": "stretches Cu–Se"}, {"frequency_cm-1": 174, "symmetry": "E (⊥ c)", "relative_intensity": 3, "raman_active": true, "kinetic_energy": "Se 52%, Cu 38%", "motion": "stretches Cu–Se"}, {"frequency_cm-1": 179, "symmetry": "A", "relative_intensity": null, "raman_active": true, "kinetic_energy": "Se 100%"}, {"frequency_cm-1": 215, "symmetry": "E (⊥ c)", "relative_intensity": 43, "raman_active": true, "kinetic_energy": "Se 68%, In 30%"}, {"frequency_cm-1": 219, "symmetry": "A", "relative_intensity": null, "raman_active": true, "kinetic_energy": "Se 100%"}, {"frequency_cm-1": 227, "symmetry": "B (∥ c)", "relative_intensity": 10, "raman_active": true, "kinetic_energy": "Se 76%, In 19%"}, {"frequency_cm-1": 364, "symmetry": "B (∥ c)", "relative_intensity": 65, "raman_active": true, "kinetic_energy": "Si 83%, Se 16%", "motion": "stretches Si–Se"}, {"frequency_cm-1": 418, "symmetry": "E (⊥ c)", "relative_intensity": 100, "raman_active": true, "kinetic_energy": "Si 84%, Se 16%", "motion": "stretches Si–Se"}]}, "structure": {"cell": {"a": 5.78, "c": 10.32}, "sites": [["Cu", "2a", 0, 0, 0], ["In", "2b", 0, 0, 0.5], ["Si", "2c", 0, 0.5, 0.25], ["Se", "8g", 0.2279, 0.2422, 0.1402]], "relaxed_in": "r²SCAN+rVV10", "starting_structure": "a calculated one, made by putting other elements into a structure from the Materials Project or the Crystallography Open Database and relaxing it with the learned potential PET-OMat"}, "ground_state": {"method": "r²SCAN+rVV10", "program": "dft", "energy_above_hull_meV_per_atom": 0, "magnetic_order": "none"}, "notes_on_the_results": {"notes": ["The Born charges, as means over directions and each element's atoms, are 0.80 for Cu, 2.93 for In, 2.67 for Si and −1.60 for Se. A line's dipole needn't follow from the mean Born charges, since their principal values run from −2.50 to −0.94 for Se."]}, "run_times": {"this_property": ["r²SCAN+rVV10 finite-difference Γ-point phonons with their ground state (7 atoms, 128 k-points): 49 s on 16 vCPUs (AMD EPYC).", "r²SCAN DFPT permittivity and Born charges with their ground state (7 atoms, 128 k-points, further k-points of its own for the field's response): 33 s on 16 vCPUs (AMD EPYC).", "Together these used 22 vCPU-minutes."]}}